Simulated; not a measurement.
{"formula": "Li2Au4AlSn", "space_group": "R-3m", "property": "relaxed structure and formation energy", "method": {"name": "r²SCAN", "program": "dft", "known_error": "On alloys and other crystals with few anions or none in our tests, it missed measured formation enthalpies by 0.05 eV per atom and volumes by 1.5% on average. Its competing phases and elements may have used any of our builds. Put on one zero, their energies agreed within 0.13 meV per atom in nine of ten, but about one magnetic run in fifty ended in another state."}, "notes": ["A learned potential took the relaxation's first steps, and DFT finished it. No distortion of lower symmetry was looked for, except any that an order of spins or orbitals brings, so the crystal may be unstable against one.", "The values with spin–orbit coupling rest on a further run, with no atom moved. All the others leave it out.", "The hull is built from a list of measured and predicted phases of these elements, in the same method. Most of those were relaxed by a learned potential and then loosely by DFT, which in a few left the potential's cell as it was.", "In our tests the cohesive energies of 22 transition metals missed by 0.4 eV per atom on average, and a compound carries its elements' errors in proportion.", "The states at the Fermi level are averaged over about 0.1 eV.", "A label such as Au1 counts that element's sites, in the structure's order.", "The formation energy is relative to bcc Li, fcc Au, fcc Al and grey Sn.", "Our list of phases has no other structure of this formula, so none was compared.", "r²SCAN puts grey tin, the reference for Sn, about 0.1 eV per atom too far below white tin, the metal (against the real difference in Mehl et al., arXiv:2010.07168). So a metal's formation energy can be about 0.1 eV too high for each Sn atom, as our fit to measured intermetallics also finds, with a wide scatter. That changes its energy above the hull only where elemental Sn is a competing phase."], "structure": {"cell": {"a": 4.51, "c": 22.724}, "sites": [["Li", "6c", 0, 0, 0.2484], ["Au", "6c", 0, 0, 0.1138], ["Au", "6c", 0, 0, 0.3666], ["Al", "3a", 0, 0, 0], ["Sn", "3b", 0, 0, 0.5]], "relaxed_in": "r²SCAN", "before_relaxation": {"source": "a calculated one from the Alexandria database", "space_group": "R-3m", "cell": {"a": 4.557, "c": 22.926}, "sites": [["Li", "6c", 0, 0, 0.248], ["Au", "6c", 0, 0, 0.1143], ["Au", "6c", 0, 0, 0.3661], ["Al", "3a", 0, 0, 0], ["Sn", "3b", 0, 0, 0.5]]}}, "values": {"formation_energy_eV_per_atom": -0.459, "energy_above_hull_meV_per_atom": 1, "cohesive_energy_eV_per_atom": 3.42, "band_gap_eV": 0.0, "states_at_fermi_level_per_eV_per_atom": 0.26, "unenhanced_sommerfeld_coefficient_mJ_per_K2_per_mol_of_atoms": 0.62, "density_g_per_cm3": 11.79, "volume_Å3_per_atom": 16.68, "magnetic_order": "none", "formation_energy_with_spin_orbit_eV_per_atom": -0.461, "band_gap_with_spin_orbit_eV": 0.0, "states_at_fermi_level_with_spin_orbit_per_eV_per_atom": 0.27, "dimensions_of_bonding": 3, "is_polar": false, "nearest_neighbours_Å": {"Au–Al": 2.59, "Li–Au": 2.69, "Au–Sn": 2.87}, "neighbours": {"Li": "8 Au (4 at 2.69, 3 at 2.86 and 1 at 3.06 Å) and 3 Sn at 3.20 Å", "Au1": "1 Al at 2.59 Å, 4 Li (3 at 2.69 and 1 at 3.06 Å), 3 Sn at 2.87 Å and 3 Au at 3.18 Å", "Au2": "4 Li (1 at 2.69 and 3 at 2.86 Å), 3 Al at 2.71 Å, 6 Au (3 at 3.01 and 3 at 3.18 Å) and 1 Sn at 3.03 Å", "Al": "8 Au (2 at 2.59 and 6 at 2.71 Å) [cube]", "Sn": "8 Au (6 at 2.87 and 2 at 3.03 Å) and 6 Li at 3.20 Å"}, "shortest_distances_of_other_pairs_Å": {"Li–Al": 3.24}, "lowest_mixture_of_other_formulas": [{"formula": "LiAu2Al", "space_group": "Fm-3m", "share_of_atoms": 0.5, "formation_energy_eV_per_atom": -0.554, "structure_is_from": "the Materials Project"}, {"formula": "LiAu2Sn", "space_group": "Pmmn", "share_of_atoms": 0.5, "formation_energy_eV_per_atom": -0.368, "structure_is_from": "Alexandria"}], "energy_above_that_mixture_meV_per_atom": 1}, "notes_on_the_results": {"notes": ["The relaxed crystal is itself among the listed phases, one from Alexandria.", "No lower state came from starting with parallel spins."]}, "run_times": {"relaxation_and_ground_state": ["The learned potential PET-MAD, first guess at the structure, which DFT may not use (8 atoms): 8 s on 4 vCPUs (AMD EPYC).", "r²SCAN single point, 5 runs (8 atoms): from 9 s (256 k-points, light settings) to 22 s (864 k-points) on 4 vCPUs (Intel Xeon), summing to 70 s.", "r²SCAN relaxation (8 atoms, 256 k-points, 5 steps): 26 s on 4 vCPUs (Intel Xeon).", "r²SCAN relaxation (8 atoms, 864 k-points, 4 steps): 15 s on 16 vCPUs (Intel Xeon).", "r²SCAN single point with band energies (8 atoms, 392 k-points, bands at 180 k-points): 10 s on 16 vCPUs (Intel Xeon).", "r²SCAN single point with density of states (8 atoms, 196 k-points, 1,568-point k-mesh for the density of states): 19 s on 4 vCPUs (Intel Xeon).", "r²SCAN+SOC single point with density of states (8 atoms, 196 k-points, 1,568-point k-mesh for the density of states): 19 s on 16 vCPUs (Intel Xeon).", "Together these used 20 vCPU-minutes."]}}